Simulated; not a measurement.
{"formula": "BaAg2As2", "space_group": "I4/mmm", "property": "Bader charges", "method": {"name": "r²SCAN, with Bader's analysis of the density", "program": "our DFT code", "known_error": "In our tests on over 100 crystals, our DFT code's and VASP's mean charges of an element differed by 0.01 e in the median, and by about 0.3 e at most, in perchlorates, where our DFT code's match a calculation with all the electrons."}, "notes": ["A Bader charge is not an oxidation state: in a salt it's usually smaller, and in an alloy it also counts how the atoms share the space.", "Our own script averages the atoms' charges, and gives any maximum of the density on a bond between two like atoms of a non-metal or metalloid to those atoms.", "Electrons between the atoms, as in an electride, count as an atom's unless the density has a maximum there."], "values": {"mean_charges_e": {"Ba": 1.35, "Ag": 0.0, "As": -0.68}, "mean_basin_volumes_Å3": {"Ba": 26.1, "Ag": 20.8, "As": 25.0}}, "structure": {"cell": {"a": 4.573, "c": 11.256}, "sites": [["Ba", "2a", 0, 0, 0], ["Ag", "4d", 0, 0.5, 0.25], ["As", "4e", 0, 0, 0.3844]], "relaxed_in": "r²SCAN", "starting_structure": "a measured one from the Crystallography Open Database"}, "ground_state": {"method": "r²SCAN", "program": "our DFT code", "energy_above_hull_meV_per_atom": 17, "magnetic_order": "none"}, "run_times": {"this_property": ["Our DFT code, r²SCAN single point with Bader charges (5 atoms, 864 k-points): 11 s on 4 vCPUs (AMD EPYC)."]}}